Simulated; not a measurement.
{"formula": "MgNi2O4", "space_group": "I4_1/a", "property": "Bader charges", "method": {"name": "r²SCAN+U (U = 2.4 eV on Ni), with Bader's analysis of the density", "program": "our DFT code", "known_error": "In our tests on over 100 crystals, our DFT code's and VASP's mean charges of an element differed by 0.01 e in the median, and by about 0.3 e at most, in perchlorates, where our DFT code's match a calculation with all the electrons."}, "notes": ["A Bader charge is not an oxidation state: in a salt it's usually smaller, and in an alloy it also counts how the atoms share the space.", "Our own script averages the atoms' charges, and gives any maximum of the density on a bond between two like atoms of a non-metal or metalloid to those atoms.", "The remaining notes are on the crystal's structure and ground state.", "In our tests on oxides, the gap in r²SCAN with a U missed measured ones by 0.5 eV on average, and was about as often too wide as too narrow.", "r²SCAN+U can choose the wrong magnetic order, or give one to a crystal that really has none.", "With a U, an order of the d orbitals can distort a crystal far more than it really does."], "structure": {"origin_choice": 2, "cell": {"a": 5.871, "c": 8.059}, "sites": [["Mg", "4a", 0, 0.25, 0.125], ["Ni", "8d", 0, 0, 0.5], ["O", "16f", 0.0266, 0.0212, 0.7339]], "relaxed_in": "r²SCAN+U (U = 2.4 eV on Ni)", "starting_structure": "a calculated one from the Materials Project"}, "values": {"mean_charges_e": {"Mg": 1.75, "Ni": 1.47, "O": -1.17}, "mean_basin_volumes_Å3": {"Mg": 5.2, "Ni": 7.5, "O": 12.3}}, "ground_state": {"method": "r²SCAN+U", "program": "our DFT code", "energy_above_hull_meV_per_atom": 33, "magnetic_order": "ferromagnetic"}, "notes_on_the_results": {"notes": ["The remaining notes are on the crystal's structure and ground state.", "The crystal's relaxation began in space group C2/m with 14 atoms in the primitive cell, and ended within 0.03 Å of the higher symmetry of space group I4_1/a.", "Another structure of this formula, one from our own calculations in space group Imma, lies 30 meV per atom below the crystal."]}, "run_times": {"this_property": ["Our DFT code, r²SCAN+U single point with Bader charges (14 atoms, 726 k-points, spin-polarised): 2.5 min on 16 vCPUs (AMD EPYC)."]}}